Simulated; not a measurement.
{"formula": "K5Np2F12", "space_group": "P-1", "property": "Mössbauer parameters", "of": {"nucleus": "237Np"}, "method": {"name": "r²SCAN", "program": "dft", "known_error": "In our tests its isomer shifts missed 6 measured ones by 6 mm/s on average, of a range of 92."}, "notes": ["The parameters are for atoms at rest. They are calculated with harder PAW data than usual. Velocities are for the γ ray of 59.54 keV. They are calculated without the U, on the structure and in the magnetic order that r²SCAN+U gave. The coupling is eQVzz, for the ground level's tabulated quadrupole moment Q of +3886 mb (Stone, IAEA, INDC(NDS)-0833, 2021).", "The isomer shift is against NpAl₂, from the density at the nucleus by a straight line that is fitted to the measured shifts of 6 sites. So few sites, of which only one is in a metal, make the known error itself unsure. The one of Np(VI) was missed by 16 mm/s when it was left out of the fit. We haven't compared this nucleus's calculated couplings with measured ones.", "Spin–orbit coupling is left out, which can move the gradients at and beside Np. In our tests it moved some heavy elements' by next to nothing, and Bi's in Bi₂Se₃ by over half.", "The gradients are those of the magnetic state, whose order, uneven filling of the orbitals or slight distortion can give a site a gradient or an asymmetry that the structure's symmetry forbids.", "The remaining notes are on the crystal's structure and ground state.", "The ground state's moments on neptunium are the spins alone, without the orbital moments that spin–orbit coupling brings. The real moments on neptunium, and their order, may be quite different, or they may vanish.", "r²SCAN+U can choose the wrong magnetic order, or give one to a crystal that really has none."], "caution": "The crystal's structure or ground state is in some doubt; see the notes after the results.", "structure": {"cell": {"a": 6.634, "b": 7.371, "c": 8.204, "alpha": 63.97, "beta": 85.25, "gamma": 73.89}, "sites": [["K", "1a", 0, 0, 0], ["K", "2i", 0.0278, 0.7036, 0.5655], ["K", "2i", 0.4904, 0.5076, 0.2351], ["Np", "2i", 0.4871, 0.0034, 0.2498], ["F", "2i", 0.2464, 0.8211, 0.2812], ["F", "2i", 0.2504, 0.3023, 0.2075], ["F", "2i", 0.3014, 0.3336, 0.5729], ["F", "2i", 0.3183, 0.7719, 0.9073], ["F", "2i", 0.3278, 0.9341, 0.5442], ["F", "2i", 0.3361, 0.1535, 0.9433]], "relaxed_in": "r²SCAN+U (U = 1 eV on Np)", "starting_structure": "a calculated one from the Alexandria database"}, "values": {"sites": {"Np": {"isomer_shift_mm_per_s": 14, "quadrupole_coupling_mm_per_s": null}}}, "ground_state": {"method": "r²SCAN+U", "program": "dft", "energy_above_hull_meV_per_atom": 48, "magnetic_order": "ferromagnetic", "kind_of_order_is_decided_in_this_method": false}, "notes_on_the_results": {"notes": ["At Np the calculation gives a quadrupole coupling eQVzz of −56.82 mm/s, from Vzz = −29.0 at 44° to its shortest bond (to F) and η = 0.34, with Vzz in 10²¹ V/m².", "No quadrupole coupling is given as a value, since the f shell may be partly filled, and this calculation can't be relied on for which of its orbitals are filled.", "No hyperfine field is given, since at Np it usually comes mostly from the 5f electrons' orbital moment, which needs spin–orbit coupling.", "The remaining notes are on the crystal's structure and ground state.", "The crystal's relaxation moved far from the starting structure.", "The crystal's relaxation began in space group C2/m with 19 atoms in the primitive cell, and didn't keep that symmetry.", "The magnetic order is undecided, since the lowest states are too close to rank with confidence.", "The electrons with a U may settle in several states, and this is the lowest that a search found in this cell. An order of f orbitals can distort a crystal far more here than it really does.", "The crystal comes out as a metal with its U, which suits insulators: a U favours moments, and an order of charges or orbitals that would open a gap can be missed."]}, "run_times": {"this_property": ["r²SCAN single point, 2 runs (19 atoms, spin-polarised): 28 s (36 k-points) and 4.9 min (280 k-points) on 16 vCPUs (Intel Xeon).", "r²SCAN single point with electric field gradients (19 atoms, 630 k-points, spin-polarised, 800 eV cutoff): 11 min on 32 vCPUs (Intel Xeon).", "r²SCAN single point with electric field gradients (19 atoms, 280 k-points, spin-polarised, 800 eV cutoff): 7.8 min on 16 vCPUs (Intel Xeon).", "Together these used 9.4 vCPU-hours."]}}